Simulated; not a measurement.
{"formula": "CaTe3O8", "space_group": "C2/c", "property": "electric field gradients and quadrupole couplings", "method": {"name": "r²SCAN", "program": "dft", "known_error": "In our tests on 74 crystals, 83 quadrupole couplings of various elements lay typically 10% from the measured ones, and within 25% four times in five, though small ones can be far off."}, "notes": ["The gradients are for atoms at rest. Vzz is the tensor's principal value of largest size. A coupling is the size of eQVzz/h, for the isotope's tabulated quadrupole moment Q (Stone, IAEA, INDC(NDS)-0833, 2021). A site's number counts its element's sites in the structure's order.", "Spin–orbit coupling is left out, which can move the gradients at and beside Te. In our tests it moved some heavy elements' by next to nothing, and Bi's in Bi₂Se₃ by over half.", "The remaining notes are on the crystal's structure and ground state.", "The gap in r²SCAN is typically 20 to 30% too narrow, by our tests."], "caution": "Some of these results are doubtful; see the notes after them.", "values": {"sites": {"Ca": {"Vzz_1e21_V_per_m2": 1.77, "asymmetry": 0.6, "isotope": "43Ca", "quadrupole_coupling_size_MHz": 1.74, "highest_NQR_line_MHz": 0.359}, "Te1": {"Vzz_1e21_V_per_m2": -17.8, "asymmetry": 0.95}, "Te2": {"Vzz_1e21_V_per_m2": -47.8, "asymmetry": 0.03}, "O1": {"Vzz_1e21_V_per_m2": 10.9, "asymmetry": 0.66, "Vzz_axis": "at 23° to its shortest bond (to Te)", "isotope": "17O", "quadrupole_coupling_size_MHz": 6.74, "highest_NQR_line_MHz": 1.89}, "O2": {"Vzz_1e21_V_per_m2": 13.3, "asymmetry": 0.23, "Vzz_axis": "towards a neighbouring Te", "isotope": "17O", "quadrupole_coupling_size_MHz": 8.23, "highest_NQR_line_MHz": 2.44}, "O3": {"Vzz_1e21_V_per_m2": 12.5, "asymmetry": 0.71, "Vzz_axis": "at 24° to its shortest bond (to Te)", "isotope": "17O", "quadrupole_coupling_size_MHz": 7.72, "highest_NQR_line_MHz": 2.14}, "O4": {"Vzz_1e21_V_per_m2": 10.9, "asymmetry": 0.69, "Vzz_axis": "at 18° to its shortest bond (to Te)", "isotope": "17O", "quadrupole_coupling_size_MHz": 6.77, "highest_NQR_line_MHz": 1.88}}}, "structure": {"cell": {"a": 12.578, "b": 5.691, "c": 10.031, "beta": 115.73}, "sites": [["Ca", "4e", 0, 0.4384, 0.25], ["Te", "4a", 0, 0, 0], ["Te", "8f", 0.2162, 0.0878, 0.8581], ["O", "8f", 0.0806, 0.2178, 0.662], ["O", "8f", 0.0988, 0.242, 0.1178], ["O", "8f", 0.1047, 0.0919, 0.4078], ["O", "8f", 0.1843, 0.3955, 0.9103]], "relaxed_in": "r²SCAN", "starting_structure": "a measured one from the Crystallography Open Database"}, "ground_state": {"method": "r²SCAN", "program": "dft", "energy_above_hull_meV_per_atom": 0, "magnetic_order": "none"}, "notes_on_the_results": {"notes": ["By Löwdin's projections, O2's p orbital along the axis of Vzz holds 1.46 electrons, and the two across it 1.81 each on average; O3's p orbital along the axis of Vzz holds 1.46 electrons, and the two across it 1.80 each on average; O4's p orbital along the axis of Vzz holds 1.47 electrons, and the two across it 1.77 each on average. These counts move charge from anions to cations, so they compare only between sites with like neighbours, and to about 0.03 electron. In our tests such counts followed large changes of a gradient, but not always those of about 10%.", "Where the asymmetry is near 1, Vzz's sign and axis say little.", "The remaining notes are on the crystal's structure and ground state.", "An estimate puts this formula's other structure higher. It rests on a stored DFT result in the DFT code's r²SCAN+rVV10, shifted by a fit to the scale of the DFT code's r²SCAN. Only the shift depends on a structure that a learned potential relaxed."]}, "run_times": {"this_property": ["r²SCAN single point with electric field gradients (24 atoms, 120 k-points): 8 s on 16 vCPUs (AMD EPYC).", "r²SCAN single point (24 atoms, 120 k-points): 13 s on 16 vCPUs (AMD EPYC).", "Together these used 5.6 vCPU-minutes."]}}